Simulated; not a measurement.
{"formula": "Mg3In2Se6", "space_group": "R3", "property": "Bader charges", "method": {"name": "r²SCAN+rVV10, with Bader's analysis of the density", "program": "our DFT code", "known_error": "In our tests on over 100 crystals, our DFT code's and VASP's mean charges of an element differed by 0.01 e in the median, and by about 0.3 e at most, in perchlorates, where our DFT code's match a calculation with all the electrons."}, "notes": ["Sites are numbered by element in the order of the structure's list, and are given only where an element's atoms differ by 0.05 e or more.", "A Bader charge is not an oxidation state: in a salt it's usually smaller, and in an alloy it also counts how the atoms share the space.", "Our own script averages the atoms' charges, and gives any maximum of the density on a bond between two like atoms of a non-metal or metalloid to those atoms.", "The remaining notes are on the crystal's structure and ground state.", "The gap in r²SCAN+rVV10 is typically 20 to 30% too narrow, by our tests."], "structure": {"cell": {"a": 7.226, "c": 20.198}, "sites": [["Mg", "9b", 0.0021, 0.3171, 0], ["In", "3a", 0, 0, 0.1636], ["In", "3a", 0, 0, 0.4993], ["Se", "3a", 0, 0, 0.2941], ["Se", "3a", 0, 0, 0.6287], ["Se", "3a", 0, 0, 0.9525], ["Se", "9b", 0.0223, 0.3542, 0.4614]], "relaxed_in": "r²SCAN+rVV10", "starting_structure": "a calculated one, made by putting other elements into a structure from the Materials Project or the Crystallography Open Database and relaxing it with the learned potential PET-OMat"}, "values": {"mean_charges_e": {"Mg": 1.64, "In": 1.16, "Se": -1.21}, "charges_of_unlike_sites_e": {"Se1": -1.4, "Se2": -1.37, "Se3": -1.59, "Se4": -0.97}, "mean_basin_volumes_Å3": {"Mg": 6.8, "In": 20.9, "Se": 40.4}}, "ground_state": {"method": "r²SCAN+rVV10", "program": "our DFT code", "energy_above_hull_meV_per_atom": 39, "magnetic_order": "none"}, "run_times": {"this_property": ["Our DFT code, r²SCAN+rVV10 single point with Bader charges (11 atoms, 5×5×5 k-mesh): 46 s on 4 vCPUs (AMD EPYC)."]}}